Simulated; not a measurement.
{"formula": "Cs2TeBr6", "space_group": "Fm-3m", "property": "relaxed structure and ground state", "method": {"name": "r²SCAN-L", "program": "VASP 6.6.1", "in_general": "The crystal is relaxed with density functional theory in VASP, a plane-wave PAW code, using r²SCAN-L, a meta-GGA functional that takes the density's Laplacian in place of the orbitals' kinetic energy, with spin. DFT starts from a learned potential's guess (PET-MAD or PET-OMat) where that lies near the starting structure, and from the starting structure too where the guess goes far. A few collinear magnetic orders are tried wherever a moment survives, and the relaxation keeps the starting symmetry unless such an order lowers it. All this is at 0 K, for perfectly ordered crystals, without zero-point energy, spin–orbit coupling, a Hubbard U or long-range dispersion forces. VASP gives the energies, forces and stresses, and our own optimiser moves the atoms and the cell, with the stress corrected for the finite cutoff. With moments it converges badly in VASP at these settings. In our tests on 16 small magnets a tenth of its runs failed, and only four crystals had a result after four or more hours on 16 CPUs. Four elements that it doesn't take here converged in it to energies that seem too low by over 0.1 eV per atom, and a compound could do the same.", "caveats": ["In our tests this functional took one or more elements, which it isn't run on, to energies that seem too low by over 0.1 eV per atom. A compound could do the same."]}, "structure": {"cell": {"a": 11.015}, "sites": [["Cs", "8c", 0.25, 0.25, 0.25], ["Te", "4a", 0, 0, 0], ["Br", "24e", 0.2474, 0, 0]], "relaxed_in": "r²SCAN-L", "starting_structure": "a measured one from the Crystallography Open Database", "before_relaxation": {"space_group": "Fm-3m", "cell": {"a": 10.873}, "sites": [["Cs", "8c", 0.25, 0.25, 0.25], ["Te", "4a", 0, 0, 0], ["Br", "24e", 0.2486, 0, 0]]}}, "values": {"volume_Å3_per_atom": 37.12, "density_g_per_cm3": 4.34, "formation_energy_eV_per_atom": -1.194, "band_gap_eV": 2.08, "least_direct_gap_eV": 2.3, "magnetic_order": "none"}, "measured": ["Measured at an unlisted temperature: a = 10.873 Å (Zeitschrift für Naturforschung B 42, 1273, 1987; COD 7222860). The relaxed volume is 4.0% larger. In the measured cell, the relaxed fractional coordinates put every atom within 0.02 Å of its measured place."], "notes_on_the_results": {"notes": ["Relaxed Cs₂TeBr₆: space group Fm-3m, 9 atoms in the primitive cell, 37.12 Å³ per atom, 4.34 g/cm³", "Neighbours: Cs has 12 Br at 3.89 Å [CsBr₁₂ cuboctahedron]. Te has 6 Br at 2.72 Å [TeBr₆ octahedron]. Br has 1 Te at 2.72 Å and 4 Cs at 3.89 Å.", "Formation energy: −1.194 eV per atom, from bcc Cs (space group Im-3m), trigonal Te (space group P3_121) and solid Br₂ (space group Cmce).", "Magnetism: no moments survive from a start with parallel spins.", "Band gap (r²SCAN-L): 2.08 eV, indirect, from W to L. The least direct gap is 2.30 eV, at L."]}, "run_times": {"this_calculation": ["VASP, r²SCAN-L single point (9 atoms, 16 k-points, spin-polarised, light settings): 3.0 min on 4 vCPUs (AMD EPYC).", "The learned potential PET-OMat, finite-difference Hessian to precondition DFT's relaxation, 2 runs (9 atoms): 9 to 12 s each on 4 vCPUs (AMD EPYC).", "VASP, r²SCAN-L relaxation (9 atoms, 16 k-points, 3 steps): 5.4 min on 4 vCPUs (AMD EPYC).", "VASP, r²SCAN-L relaxation (9 atoms, 4×4×4 k-mesh, 3 steps): 2.2 min on 16 vCPUs (Intel Xeon).", "VASP, r²SCAN-L single point with band energies (9 atoms, 3×3×3 k-mesh, bands at 33 k-points): 3.9 min on 4 vCPUs (Intel Xeon).", "Together these used 85 vCPU-minutes."]}}